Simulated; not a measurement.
{"formula": "GdOsB2", "space_group": "Pnma", "property": "orbital make-up of the electronic states", "method": {"name": "r²SCAN, with Löwdin's projections of the states", "program": "our DFT code", "known_error": "In our tests on 61 crystals, our DFT code and VASP agreed within 0.05 eV on a centre and 1 point on a share nine times in ten, but another choice of orbitals often changes a share by 10 to 60% of itself, and typically moves a centre by 0.1 eV, or by 0.3 for an early metal's d and 0.7 for a metal's p."}, "notes": ["Our DFT code projects the states on free atoms' orbitals, made orthogonal by Löwdin's method, and our own script averages over energy, so counts and shares are approximate.", "A shell's centre is the mean energy of the middle 80% of its filled states, over all its element's atoms, and its marks are the means around their 10% and 90% points. Its count includes its share of the bonds, so a formally empty shell has one too.", "r²SCAN puts Gd's filled 4f states about 3 eV too high, and its empty ones too low.", "Energies are from the Fermi level, and states are counted down to −12 eV, or −17 for Gd 5d and B 2p. A shell may have gaps between its marks, so its centre is a mean and needn't be a level. Weight in a distant band can pull a mark far out, and the centre too.", "Densities of states are of both spins, and are converged to about 5%, except beside narrow peaks and in dips. Those at the Fermi level are averaged over about 0.1 eV, so beside a steep edge they take in its tail.", "The rest of the states lies in shells that aren't named, such as most elements' outer s, or in no orbital, as between the atoms. Most metals' empty p shells aren't projected on, so their neighbours' counts and shares take in part of that weight.", "The d shell of Gd is wide enough to take in part of the neighbours' states, so its weight in the filled states and at the Fermi level can be too high.", "These states are calculated without spin–orbit coupling, which would split Gd 4f and Os 5d.", "The remaining notes are on the crystal's structure and ground state.", "r²SCAN can choose the wrong magnetic order in a metal."], "values": {"filled_shells": {"Gd 5d": {"electrons_per_atom": 2.2, "centre_eV": -3.1, "lower_mark_eV": -8.0, "upper_mark_eV": -0.7}, "Gd 4f": {"electrons_per_atom": 7.1, "centre_eV": -4.28, "lower_mark_eV": -4.5, "upper_mark_eV": -4.0}, "Os 5d": {"electrons_per_atom": 6.8, "centre_eV": -3.07, "lower_mark_eV": -6.2, "upper_mark_eV": -0.9}, "B 2p": {"electrons_per_atom": 2.5, "centre_eV": -4.2, "lower_mark_eV": -8.6, "upper_mark_eV": -1.1}}, "states_at_the_fermi_level_per_eV_per_atom": 0.4, "mean_states_per_eV_per_atom_in_ranges_from_the_fermi_level": {"−1.5 to 0 eV": 0.48, "−0.3 to 0 eV": 0.53, "0 to 0.3 eV": 0.4, "0 to 1.5 eV": 0.25}, "shares_at_the_fermi_level_percent": {"Os 5d": 49, "B 2p": 25, "Gd 5d": 16, "Gd 4f": 3, "the rest": 7}, "states_at_the_fermi_level_per_eV_per_atom_of_its_element": {"Gd 5d": 0.26, "Gd 4f": 0.052, "Os 5d": 0.78, "B 2p": 0.2}}, "structure": {"cell": {"a": 5.911, "b": 5.335, "c": 6.408}, "sites": [["Gd", "4c", 0.0091, 0.25, 0.1629], ["Os", "4c", 0.1785, 0.25, 0.6827], ["B", "8d", 0.1336, 0.583, 0.4591]], "relaxed_in": "r²SCAN", "starting_structure": "a calculated one from the Materials Project"}, "ground_state": {"method": "r²SCAN", "program": "our DFT code", "energy_above_hull_meV_per_atom": 0, "magnetic_order": "ferromagnetic"}, "notes_on_the_results": {"notes": ["Within 1.5 eV of the Fermi level the density of states, per eV and atom and averaged over about 0.1 eV, is highest (0.76) at −1.00 eV. Within 1.5 eV of the Fermi level it is lowest (0.094) at +0.95 eV."]}, "run_times": {"this_property": ["Our DFT code, r²SCAN single point with density of states (16 atoms, 252 k-points, 1,320-point k-mesh for the density of states, spin-polarised): 72 s on 16 vCPUs (AMD EPYC)."]}}